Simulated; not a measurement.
{"formula": "Sc3Ni6Zn2", "space_group": "Im-3m", "property": "plasma frequency and Fermi velocity", "method": {"name": "r²SCAN", "program": "The DFT code and BoltzTraP2 26.3.1", "known_error": "In our tests on 28 metals, its plasma frequencies missed the measured ones by 13% in the median and were mostly too high, most of all in the magnets Fe and FeSn, at 1.7 and 2.6 times the measured."}, "notes": ["BoltzTraP2 interpolated the bands from 195 irreducible k-points. The sums over the Fermi surface are at 300 K, without spin–orbit coupling. The plasma frequency is Drude's, unscreened. All electrons are taken to have one mean free path λ, which isn't calculated. Correlations that make electrons heavier are left out."], "values": {"plasma_frequency_eV": 2.65, "rms_fermi_velocity_1e5_m_per_s": 2.99, "resistivity_times_mean_free_path_1e-16_ohm_m2": 21.6}, "structure": {"cell": {"a": 8.54}, "sites": [["Sc", "12e", 0.2945, 0, 0], ["Ni", "24h", 0, 0.3432, 0.3432], ["Zn", "8c", 0.25, 0.25, 0.25]], "relaxed_in": "r²SCAN", "starting_structure": "a calculated one from the Alexandria database"}, "ground_state": {"method": "r²SCAN", "program": "dft", "energy_above_hull_meV_per_atom": 0, "magnetic_order": "none"}, "notes_on_the_results": {"notes": ["On their own k-mesh, these sums have 0.42 states per eV and atom at the Fermi level."]}, "run_times": {"this_property": ["r²SCAN single point with band energies, 7 runs (22 atoms, 6×6×6 k-mesh): from 9 s (bands at 20 k-points) to 80 s (bands at 195 k-points) on 16 vCPUs, summing to 5.3 min.", "BoltzTraP2, band interpolation and Boltzmann transport, 4 runs (22 atoms, 8 bands): from 3 s (20 irreducible k-points) to 4 s (195 irreducible k-points) on 4 vCPUs (AMD EPYC), summing to 13 s.", "Together these used 86 vCPU-minutes."]}}